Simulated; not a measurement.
{"material": "amorphous Ti₀.₉Sc₀.₁O₁.₉₅ on GaN", "family": "amorphous insulators on GaN and silicon carbide", "design": {"channel": "GaN", "host": "Ti", "guest": "Sc", "share": 0.1, "nitrogen": 0}, "what": "one periodic stack of amorphous Ti₀.₉Sc₀.₁O₁.₉₅ and GaN(0001), with two interfaces", "formula": "Ga120Sc4Ti34H18N120O83", "method": "Quenched from the melt with the learned potential PET-MAD, and partly relaxed in r²SCAN with the channel's inner planes held. The barriers use this stack's line-up, HSE06 edges for the channel, and dielectric-dependent PBE0 edges for the vibrating glass. The channel is two mirrored halves, whose backs are capped with hydrogen and face each other across a gap.", "check_against_measurements": {"summary": "Barriers for holes were compared with 18 photoemission values from three groups, mostly of simple oxides on GaN. A change of insulator within one group's values was 0.63 eV off, against 1.03 eV for predicting no change, but among the metal oxides alone it was hardly better than predicting no change. Barriers for electrons failed the same check (1.6 eV off, no better than no change), and oxynitrides, the interface's own dipole and the other properties are unchecked.", "properties": {"barrier for holes": {"bar": "missed, with an error in a change of 0.63 eV, where 0.5 was allowed and predicting no change gives 1.03", "least_change_taken_as_resolved": "0.65 eV"}}, "failed": {"barrier for electrons": "an error in a change of 1.63 eV, against a bar of 0.50 and 1.60 for predicting no change"}}, "known_limit": "Against 12 measured cases on GaN and SiC, ten of this method's conduction edges were within about 0.8 eV, as often high as low. MgO's was about 3 eV too low, and that of an oxide of Al and Ti 1.5 eV too high. So a change in the barrier for electrons between insulators was no better than predicting none.", "caveats": ["By our own rule, a cell is partly crystallised if its cations' strongest Bragg peak is over half a perfect crystal's. Glassy ones have 0.15 to 0.4 of it, and some lie between.", "The hybrid's gaps of these glasses can miss those of real films by about 2 eV either way. Silica's is 9.9 eV against a measured 8.9 (Afanas'ev and Stesmans, 2000), and MgO's barriers on GaN are 2.3 eV for holes and 0.1 for electrons, against a measured 1.2 and 2.8 (Supardan and colleagues, 2019)."], "against_photoemission": "This very pair wasn't compared. In the check's TiO₂ on GaN, the insulator's conduction edge over the channel's valence edge is 0.53 eV above one group's measured value, and the barrier for holes is 0.34 eV above one group's measured value. This design may miss by another amount.", "quench_ps": 14.1, "partly_crystallised": false, "strongest_bragg_peak_of_the_cations": 0.397, "barriers_ev": {"electrons": 0.568, "holes": 1.045}, "r2scan_gap_at_one_k_point_ev": 2.391, "largest_force_left_ev_angstrom": 0.119, "structure_from_learned_potential": {"lattice_angstrom": [[9.567, 5.524, 0.0], [-9.567, 5.524, 0.0], [0.0, 0.0, 46.18]], "sites_fractional": [["Ga", 0.001, 0.5056, 0.6092], ["Ga", 0.1649, 0.8401, 0.6064], ["Ga", 0.9977, 0.0017, 0.6041], ["Ga", 0.1622, 0.3272, 0.6088], ["Ga", 0.3322, 0.6685, 0.6071], ["Ga", 0.3407, 0.1687, 0.6052], ["Ga", 0.4912, 0.4922, 0.6101], ["Ga", 0.6621, 0.8324, 0.6084], ["Ga", 0.4966, 0.9992, 0.6071], ["Ga", 0.6685, 0.3369, 0.6068], ["Ga", 0.8297, 0.6656, 0.6047], ["Ga", 0.8335, 0.1653, 0.6096], ["N", 0.1657, 0.671, 0.5944], ["N", 0.3326, 0.9984, 0.5919], ["N", 0.1705, 0.1671, 0.5931], ["N", 0.3283, 0.4977, 0.5951], ["N", 0.4977, 0.8327, 0.5929], ["N", 0.5042, 0.3393, 0.5923], ["N", 0.6578, 0.662, 0.5952], ["N", 0.827, 0.9981, 0.593], ["N", 0.6669, 0.1671, 0.5952], ["N", 0.8367, 0.5015, 0.5929], ["N", 0.9967, 0.8332, 0.5918], ["N", 0.9996, 0.3366, 0.5953], ["Ga", 0.1663, 0.6671, 0.5517], ["Ga", 0.3334, 0.9995, 0.5505], ["Ga", 0.1678, 0.1673, 0.551], ["Ga", 0.333, 0.4994, 0.5522], ["Ga", 0.4998, 0.8333, 0.5513], ["Ga", 0.5011, 0.3351, 0.5509], ["Ga", 0.6643, 0.6657, 0.552], ["Ga", 0.8314, 0.9996, 0.5512], ["Ga", 0.667, 0.1666, 0.5521], ["Ga", 0.8343, 0.4999, 0.551], ["Ga", 0.0, 0.8333, 0.5504], ["Ga", 0.9999, 0.3339, 0.5523], ["N", 0.0, 0.5, 0.5375], ["N", 0.1667, 0.8333, 0.5375], ["N", 0.0, 0.0, 0.5375], ["N", 0.1667, 0.3333, 0.5375], ["N", 0.3333, 0.6667, 0.5375], ["N", 0.3333, 0.1667, 0.5375], ["N", 0.5, 0.5, 0.5375], ["N", 0.6667, 0.8333, 0.5375], ["N", 0.5, 0.0, 0.5375], ["N", 0.6667, 0.3333, 0.5375], ["N", 0.8333, 0.6667, 0.5375], ["N", 0.8333, 0.1667, 0.5375], ["Ga", 0.0, 0.5, 0.4951], ["Ga", 0.1667, 0.8333, 0.4951], ["Ga", 0.0, 0.0, 0.4951], ["Ga", 0.1667, 0.3333, 0.4951], ["Ga", 0.3333, 0.6667, 0.4951], ["Ga", 0.3333, 0.1667, 0.4951], ["Ga", 0.5, 0.5, 0.4951], ["Ga", 0.6667, 0.8333, 0.4951], ["Ga", 0.5, 0.0, 0.4951], ["Ga", 0.6667, 0.3333, 0.4951], ["Ga", 0.8333, 0.6667, 0.4951], ["Ga", 0.8333, 0.1667, 0.4951], ["N", 0.1667, 0.6667, 0.4812], ["N", 0.3333, 1.0, 0.4812], ["N", 0.1667, 0.1667, 0.4812], ["N", 0.3333, 0.5, 0.4812], ["N", 0.5, 0.8333, 0.4812], ["N", 0.5, 0.3333, 0.4812], ["N", 0.6667, 0.6667, 0.4812], ["N", 0.8333, 1.0, 0.4812], ["N", 0.6667, 0.1667, 0.4812], ["N", 0.8333, 0.5, 0.4812], ["N", 0.0, 0.8333, 0.4812], ["N", 1.0, 0.3333, 0.4812], ["Ga", 0.1667, 0.6667, 0.4388], ["Ga", 0.3333, 1.0, 0.4388], ["Ga", 0.1667, 0.1667, 0.4388], ["Ga", 0.3333, 0.5, 0.4388], ["Ga", 0.5, 0.8333, 0.4388], ["Ga", 0.5, 0.3333, 0.4388], ["Ga", 0.6667, 0.6667, 0.4388], ["Ga", 0.8333, 1.0, 0.4388], ["Ga", 0.6667, 0.1667, 0.4388], ["Ga", 0.8333, 0.5, 0.4388], ["Ga", 0.0, 0.8333, 0.4388], ["Ga", 1.0, 0.3333, 0.4388], ["N", 0.0, 0.5, 0.425], ["N", 0.1667, 0.8333, 0.425], ["N", 0.0, 0.0, 0.425], ["N", 0.1667, 0.3333, 0.425], ["N", 0.3333, 0.6667, 0.425], ["N", 0.3333, 0.1667, 0.425], ["N", 0.5, 0.5, 0.425], ["N", 0.6667, 0.8333, 0.425], ["N", 0.5, 0.0, 0.425], ["N", 0.6667, 0.3333, 0.425], ["N", 0.8333, 0.6667, 0.425], ["N", 0.8333, 0.1667, 0.425], ["Ga", 0.0, 0.5, 0.3826], ["Ga", 0.1667, 0.8333, 0.3826], ["Ga", 0.0, 0.0, 0.3826], ["Ga", 0.1667, 0.3333, 0.3826], ["Ga", 0.3333, 0.6667, 0.3826], ["Ga", 0.3333, 0.1667, 0.3826], ["Ga", 0.5, 0.5, 0.3826], ["Ga", 0.6667, 0.8333, 0.3826], ["Ga", 0.5, 0.0, 0.3826], ["Ga", 0.6667, 0.3333, 0.3826], ["Ga", 0.8333, 0.6667, 0.3826], ["Ga", 0.8333, 0.1667, 0.3826], ["N", 0.1667, 0.6667, 0.3687], ["N", 0.3333, 1.0, 0.3687], ["N", 0.1667, 0.1667, 0.3687], ["N", 0.3333, 0.5, 0.3687], ["N", 0.5, 0.8333, 0.3687], ["N", 0.5, 0.3333, 0.3687], ["N", 0.6667, 0.6667, 0.3687], ["N", 0.8333, 1.0, 0.3687], ["N", 0.6667, 0.1667, 0.3687], ["N", 0.8333, 0.5, 0.3687], ["N", 0.0, 0.8333, 0.3687], ["N", 1.0, 0.3333, 0.3687], ["H", 0.3333, 1.0, 0.3467], ["H", 0.1667, 0.1667, 0.3467], ["H", 0.3333, 0.5, 0.3467], ["H", 0.5, 0.8333, 0.3467], ["H", 0.6667, 0.6667, 0.3467], ["H", 0.6667, 0.1667, 0.3467], ["H", 0.8333, 0.5, 0.3467], ["H", 0.0, 0.8333, 0.3467], ["H", 1.0, 0.3333, 0.3467], ["Ga", 0.9961, 0.4987, 0.0003], ["Ga", 0.1621, 0.8373, 0.9989], ["Ga", 0.9946, 0.0033, 0.0007], ["Ga", 0.1648, 0.3403, 0.0], ["Ga", 0.3346, 0.6706, 0.0005], ["Ga", 0.3308, 0.1716, 0.0003], ["Ga", 0.4981, 0.5028, 0.0002], ["Ga", 0.6642, 0.8366, 0.9998], ["Ga", 0.4978, 0.0019, 0.0003], ["Ga", 0.6606, 0.335, 0.9996], ["Ga", 0.8313, 0.6719, 0.9994], ["Ga", 0.829, 0.1675, 0.003], ["N", 0.1643, 0.6696, 0.0124], ["N", 0.3294, 0.0029, 0.013], ["N", 0.1626, 0.1705, 0.0136], ["N", 0.3319, 0.5028, 0.0143], ["N", 0.4994, 0.8364, 0.0148], ["N", 0.4965, 0.3365, 0.0147], ["N", 0.6643, 0.6693, 0.0137], ["N", 0.829, 0.9997, 0.0152], ["N", 0.6621, 0.1704, 0.0142], ["N", 0.83, 0.5031, 0.0126], ["N", 0.9969, 0.8367, 0.0142], ["N", 0.9974, 0.3341, 0.0149], ["Ga", 0.1667, 0.6674, 0.0556], ["Ga", 0.3327, 0.0003, 0.0557], ["Ga", 0.1662, 0.1673, 0.056], ["Ga", 0.3335, 0.5002, 0.0563], ["Ga", 0.5005, 0.8337, 0.0564], ["Ga", 0.4996, 0.3339, 0.0564], ["Ga", 0.6665, 0.6671, 0.0559], ["Ga", 0.8328, 0.9991, 0.0568], ["Ga", 0.6655, 0.1671, 0.0563], ["Ga", 0.8326, 0.5005, 0.0556], ["Ga", 0.9996, 0.8337, 0.0561], ["Ga", 0.0004, 0.3335, 0.0567], ["N", 0.0, 0.5, 0.0701], ["N", 0.1667, 0.8333, 0.0701], ["N", 0.0, 0.0, 0.0701], ["N", 0.1667, 0.3333, 0.0701], ["N", 0.3333, 0.6667, 0.0701], ["N", 0.3333, 0.1667, 0.0701], ["N", 0.5, 0.5, 0.0701], ["N", 0.6667, 0.8333, 0.0701], ["N", 0.5, 0.0, 0.0701], ["N", 0.6667, 0.3333, 0.0701], ["N", 0.8333, 0.6667, 0.0701], ["N", 0.8333, 0.1667, 0.0701], ["Ga", 0.0, 0.5, 0.1125], ["Ga", 0.1667, 0.8333, 0.1125], ["Ga", 0.0, 0.0, 0.1125], ["Ga", 0.1667, 0.3333, 0.1125], ["Ga", 0.3333, 0.6667, 0.1125], ["Ga", 0.3333, 0.1667, 0.1125], ["Ga", 0.5, 0.5, 0.1125], ["Ga", 0.6667, 0.8333, 0.1125], ["Ga", 0.5, 0.0, 0.1125], ["Ga", 0.6667, 0.3333, 0.1125], ["Ga", 0.8333, 0.6667, 0.1125], ["Ga", 0.8333, 0.1667, 0.1125], ["N", 0.1667, 0.6667, 0.1263], ["N", 0.3333, 1.0, 0.1263], ["N", 0.1667, 0.1667, 0.1263], ["N", 0.3333, 0.5, 0.1263], ["N", 0.5, 0.8333, 0.1263], ["N", 0.5, 0.3333, 0.1263], ["N", 0.6667, 0.6667, 0.1263], ["N", 0.8333, 1.0, 0.1263], ["N", 0.6667, 0.1667, 0.1263], ["N", 0.8333, 0.5, 0.1263], ["N", 0.0, 0.8333, 0.1263], ["N", 1.0, 0.3333, 0.1263], ["Ga", 0.1667, 0.6667, 0.1687], ["Ga", 0.3333, 1.0, 0.1687], ["Ga", 0.1667, 0.1667, 0.1687], ["Ga", 0.3333, 0.5, 0.1687], ["Ga", 0.5, 0.8333, 0.1687], ["Ga", 0.5, 0.3333, 0.1687], ["Ga", 0.6667, 0.6667, 0.1687], ["Ga", 0.8333, 1.0, 0.1687], ["Ga", 0.6667, 0.1667, 0.1687], ["Ga", 0.8333, 0.5, 0.1687], ["Ga", 0.0, 0.8333, 0.1687], ["Ga", 1.0, 0.3333, 0.1687], ["N", 0.0, 0.5, 0.1826], ["N", 0.1667, 0.8333, 0.1826], ["N", 0.0, 0.0, 0.1826], ["N", 0.1667, 0.3333, 0.1826], ["N", 0.3333, 0.6667, 0.1826], ["N", 0.3333, 0.1667, 0.1826], ["N", 0.5, 0.5, 0.1826], ["N", 0.6667, 0.8333, 0.1826], ["N", 0.5, 0.0, 0.1826], ["N", 0.6667, 0.3333, 0.1826], ["N", 0.8333, 0.6667, 0.1826], ["N", 0.8333, 0.1667, 0.1826], ["Ga", 0.0, 0.5, 0.225], ["Ga", 0.1667, 0.8333, 0.225], ["Ga", 0.0, 0.0, 0.225], ["Ga", 0.1667, 0.3333, 0.225], ["Ga", 0.3333, 0.6667, 0.225], ["Ga", 0.3333, 0.1667, 0.225], ["Ga", 0.5, 0.5, 0.225], ["Ga", 0.6667, 0.8333, 0.225], ["Ga", 0.5, 0.0, 0.225], ["Ga", 0.6667, 0.3333, 0.225], ["Ga", 0.8333, 0.6667, 0.225], ["Ga", 0.8333, 0.1667, 0.225], ["N", 0.1667, 0.6667, 0.2388], ["N", 0.3333, 1.0, 0.2388], ["N", 0.1667, 0.1667, 0.2388], ["N", 0.3333, 0.5, 0.2388], ["N", 0.5, 0.8333, 0.2388], ["N", 0.5, 0.3333, 0.2388], ["N", 0.6667, 0.6667, 0.2388], ["N", 0.8333, 1.0, 0.2388], ["N", 0.6667, 0.1667, 0.2388], ["N", 0.8333, 0.5, 0.2388], ["N", 0.0, 0.8333, 0.2388], ["N", 1.0, 0.3333, 0.2388], ["H", 0.3333, 1.0, 0.2609], ["H", 0.1667, 0.1667, 0.2609], ["H", 0.3333, 0.5, 0.2609], ["H", 0.5, 0.8333, 0.2609], ["H", 0.6667, 0.6667, 0.2609], ["H", 0.6667, 0.1667, 0.2609], ["H", 0.8333, 0.5, 0.2609], ["H", 0.0, 0.8333, 0.2609], ["H", 1.0, 0.3333, 0.2609], ["O", 0.3375, 0.3625, 0.9179], ["Ti", 0.4856, 0.3262, 0.9381], ["O", 0.5888, 0.9634, 0.698], ["O", 0.2843, 0.8126, 0.6854], ["O", 0.3447, 0.2186, 0.6883], ["O", 0.9464, 0.4909, 0.7753], ["O", 0.1492, 0.6118, 0.7157], ["O", 0.8061, 0.1344, 0.9641], ["O", 0.1858, 0.4484, 0.7535], ["O", 0.1614, 0.6456, 0.8606], ["O", 0.9611, 0.7098, 0.6927], ["O", 0.7174, 0.2826, 0.8971], ["Ti", 0.7393, 0.0495, 0.7786], ["Ti", 0.0277, 0.4005, 0.9306], ["Ti", 0.5236, 0.8879, 0.7355], ["O", 0.4552, 0.1812, 0.911], ["O", 0.0425, 0.0121, 0.7439], ["O", 0.8319, 0.7075, 0.9595], ["Sc", 0.1651, 0.7, 0.9002], ["Ti", 0.3901, 0.2485, 0.7913], ["O", 0.2017, 0.5344, 0.917], ["Ti", 0.3559, 0.5242, 0.9343], ["O", 0.5103, 0.672, 0.9173], ["Ti", 0.5509, 0.9496, 0.8396], ["O", 0.6139, 0.3233, 0.9608], ["O", 0.3699, 0.8389, 0.9104], ["Ti", 0.8672, 0.5906, 0.7637], ["Ti", 0.2602, 0.5964, 0.8398], ["Sc", 0.3424, 0.0184, 0.6719], ["O", 0.2194, 0.4768, 0.6862], ["Ti", 0.8308, 0.5224, 0.6762], ["O", 0.7969, 0.9253, 0.8008], ["Ti", 0.0436, 0.3982, 0.7793], ["O", 0.6527, 0.4899, 0.6906], ["O", 0.5944, 0.6297, 0.8226], ["O", 0.5143, 0.0687, 0.8637], ["O", 0.2718, 0.4558, 0.8587], ["O", 0.9759, 0.2073, 0.9204], ["O", 0.9627, 0.5029, 0.9062], ["Ti", 0.6676, 0.7148, 0.7885], ["O", 0.8152, 0.8465, 0.9167], ["O", 0.4195, 0.1718, 0.6404], ["O", 0.2707, 0.2962, 0.8072], ["O", 0.0201, 0.7741, 0.9028], ["Sc", 0.7234, 0.1828, 0.7064], ["O", 0.2078, 0.1491, 0.8619], ["O", 0.4695, 0.9593, 0.6464], ["O", 0.6171, 0.8174, 0.6477], ["O", 0.6997, 0.3856, 0.6459], ["O", 0.1731, 0.3676, 0.9597], ["Ti", 0.9825, 0.8399, 0.6617], ["Ti", 0.8639, 0.9924, 0.8376], ["O", 0.1044, 0.0244, 0.9133], ["Ti", 0.1862, 0.284, 0.8418], ["O", 0.3369, 0.2053, 0.7534], ["O", 0.1463, 0.2774, 0.6479], ["Ti", 0.8185, 0.0345, 0.9366], ["Ti", 0.7887, 0.4721, 0.8939], ["O", 0.9861, 0.0153, 0.96], ["O", 0.9957, 0.1776, 0.8384], ["O", 0.1426, 0.4719, 0.8122], ["Ti", 0.57, 0.1135, 0.9022], ["Ti", 0.6106, 0.5464, 0.7299], ["O", 0.6174, 0.8508, 0.7638], ["Ti", 0.2863, 0.3474, 0.6758], ["O", 0.5042, 0.5093, 0.9595], ["Ti", 0.1752, 0.6151, 0.6741], ["O", 0.6555, 0.0851, 0.7465], ["Ti", 0.4842, 0.8419, 0.9381], ["Ti", 0.4924, 0.8334, 0.6687], ["O", 0.5478, 0.1796, 0.6885], ["Ti", 0.5344, 0.3151, 0.6695], ["Ti", 0.1946, 0.7921, 0.724], ["O", 0.8555, 0.1577, 0.6483], ["O", 0.6289, 0.0509, 0.807], ["O", 0.9091, 0.2117, 0.7784], ["O", 0.0284, 0.7468, 0.7468], ["O", 0.0191, 0.5458, 0.6503], ["O", 0.3262, 0.206, 0.9609], ["O", 0.2428, 0.9423, 0.8675], ["O", 0.7697, 0.7259, 0.7342], ["O", 0.5709, 0.3776, 0.8002], ["O", 0.1224, 0.8423, 0.9598], ["Ti", 0.3011, 0.5367, 0.7228], ["O", 0.4794, 0.968, 0.9615], ["O", 0.8486, 0.682, 0.6444], ["Ti", 0.951, 0.8484, 0.7243], ["O", 0.8723, 0.1384, 0.7032], ["O", 0.976, 0.9895, 0.6432], ["O", 0.3669, 0.6746, 0.9612], ["O", 0.4092, 0.4584, 0.7136], ["O", 0.9771, 0.4548, 0.9617], ["O", 0.4429, 0.7173, 0.7133], ["Ti", 0.3707, 0.1323, 0.8551], ["Ti", 0.6822, 0.6907, 0.9331], ["O", 0.4398, 0.4271, 0.6491], ["O", 0.6545, 0.0067, 0.9168], ["O", 0.7032, 0.4665, 0.7454], ["O", 0.1321, 0.2131, 0.7012], ["O", 0.191, 0.96, 0.7083], ["O", 0.7008, 0.9554, 0.8557], ["O", 0.1584, 0.8899, 0.6454], ["O", 0.7689, 0.5104, 0.8566], ["O", 0.9279, 0.9276, 0.6912], ["O", 0.945, 0.9023, 0.8527], ["Sc", 0.1597, 0.1987, 0.9363], ["O", 0.6749, 0.5217, 0.915], ["Ti", 0.0875, 0.9393, 0.8782], ["Ti", 0.9965, 0.8557, 0.938], ["Ti", 0.6145, 0.4753, 0.8341], ["O", 0.3506, 0.8651, 0.7455], ["O", 0.8395, 0.3985, 0.6973], ["O", 0.3244, 0.6694, 0.6478], ["O", 0.4184, 0.7724, 0.8318], ["Ti", 0.9616, 0.1212, 0.6738], ["O", 0.5402, 0.581, 0.7633], ["Ti", 0.2071, 0.1283, 0.7244], ["O", 0.6673, 0.8429, 0.9591], ["O", 0.3631, 0.1071, 0.8167], ["O", 0.4822, 0.332, 0.8549], ["O", 0.8059, 0.6652, 0.7909]]}, "structure_after_r2scan": {"lattice_angstrom": [[9.567, 5.524, 0.0], [-9.567, 5.524, 0.0], [0.0, 0.0, 46.18]], "sites_fractional": [["Ga", 0.0044, 0.5041, 0.6091], ["Ga", 0.1683, 0.8391, 0.6064], ["Ga", 0.9999, 0.9996, 0.6045], ["Ga", 0.165, 0.3251, 0.6088], ["Ga", 0.3352, 0.6668, 0.607], ["Ga", 0.3446, 0.1669, 0.6057], ["Ga", 0.4942, 0.4901, 0.6101], ["Ga", 0.6653, 0.831, 0.6081], ["Ga", 0.4994, 0.998, 0.6074], ["Ga", 0.6716, 0.3351, 0.6067], ["Ga", 0.8325, 0.664, 0.6049], ["Ga", 0.8365, 0.164, 0.6098], ["N", 0.1689, 0.6698, 0.5945], ["N", 0.3356, 0.9971, 0.5919], ["N", 0.1731, 0.1649, 0.5934], ["N", 0.331, 0.4956, 0.5952], ["N", 0.5005, 0.8313, 0.593], ["N", 0.5071, 0.3375, 0.5924], ["N", 0.6609, 0.6605, 0.5952], ["N", 0.8303, 0.9974, 0.5932], ["N", 0.6697, 0.1654, 0.5952], ["N", 0.8398, 0.5004, 0.593], ["N", 0.9995, 0.8319, 0.592], ["N", 0.0024, 0.3348, 0.5954], ["Ga", 0.1667, 0.667, 0.5517], ["Ga", 0.3338, 0.9994, 0.5506], ["Ga", 0.1681, 0.167, 0.5512], ["Ga", 0.3333, 0.4991, 0.5522], ["Ga", 0.5002, 0.8333, 0.5513], ["Ga", 0.5014, 0.3348, 0.5509], ["Ga", 0.6647, 0.6655, 0.552], ["Ga", 0.8319, 0.9997, 0.5513], ["Ga", 0.6673, 0.1662, 0.5521], ["Ga", 0.8347, 0.4998, 0.5511], ["Ga", 0.0003, 0.8333, 0.5505], ["Ga", 0.0002, 0.3337, 0.5524], ["N", 0.0, 0.5, 0.5375], ["N", 0.1667, 0.8333, 0.5375], ["N", 0.0, 0.0, 0.5375], ["N", 0.1667, 0.3333, 0.5375], ["N", 0.3333, 0.6667, 0.5375], ["N", 0.3333, 0.1667, 0.5375], ["N", 0.5, 0.5, 0.5375], ["N", 0.6667, 0.8333, 0.5375], ["N", 0.5, 0.0, 0.5375], ["N", 0.6667, 0.3333, 0.5375], ["N", 0.8333, 0.6667, 0.5375], ["N", 0.8333, 0.1667, 0.5375], ["Ga", 0.0, 0.5, 0.4951], ["Ga", 0.1667, 0.8333, 0.4951], ["Ga", 0.0, 0.0, 0.4951], ["Ga", 0.1667, 0.3333, 0.4951], ["Ga", 0.3333, 0.6667, 0.4951], ["Ga", 0.3333, 0.1667, 0.4951], ["Ga", 0.5, 0.5, 0.4951], ["Ga", 0.6667, 0.8333, 0.4951], ["Ga", 0.5, 0.0, 0.4951], ["Ga", 0.6667, 0.3333, 0.4951], ["Ga", 0.8333, 0.6667, 0.4951], ["Ga", 0.8333, 0.1667, 0.4951], ["N", 0.1667, 0.6667, 0.4812], ["N", 0.3333, 1.0, 0.4812], ["N", 0.1667, 0.1667, 0.4812], ["N", 0.3333, 0.5, 0.4812], ["N", 0.5, 0.8333, 0.4812], ["N", 0.5, 0.3333, 0.4812], ["N", 0.6667, 0.6667, 0.4812], ["N", 0.8333, 1.0, 0.4812], ["N", 0.6667, 0.1667, 0.4812], ["N", 0.8333, 0.5, 0.4812], ["N", 0.0, 0.8333, 0.4812], ["N", 1.0, 0.3333, 0.4812], ["Ga", 0.1667, 0.6667, 0.4388], ["Ga", 0.3333, 1.0, 0.4388], ["Ga", 0.1667, 0.1667, 0.4388], ["Ga", 0.3333, 0.5, 0.4388], ["Ga", 0.5, 0.8333, 0.4388], ["Ga", 0.5, 0.3333, 0.4388], ["Ga", 0.6667, 0.6667, 0.4388], ["Ga", 0.8333, 1.0, 0.4388], ["Ga", 0.6667, 0.1667, 0.4388], ["Ga", 0.8333, 0.5, 0.4388], ["Ga", 0.0, 0.8333, 0.4388], ["Ga", 1.0, 0.3333, 0.4388], ["N", 0.0, 0.5, 0.425], ["N", 0.1667, 0.8333, 0.425], ["N", 0.0, 0.0, 0.425], ["N", 0.1667, 0.3333, 0.425], ["N", 0.3333, 0.6667, 0.425], ["N", 0.3333, 0.1667, 0.425], ["N", 0.5, 0.5, 0.425], ["N", 0.6667, 0.8333, 0.425], ["N", 0.5, 0.0, 0.425], ["N", 0.6667, 0.3333, 0.425], ["N", 0.8333, 0.6667, 0.425], ["N", 0.8333, 0.1667, 0.425], ["Ga", 0.0, 0.5, 0.3826], ["Ga", 0.1667, 0.8333, 0.3826], ["Ga", 0.0, 0.0, 0.3826], ["Ga", 0.1667, 0.3333, 0.3826], ["Ga", 0.3333, 0.6667, 0.3826], ["Ga", 0.3333, 0.1667, 0.3826], ["Ga", 0.5, 0.5, 0.3826], ["Ga", 0.6667, 0.8333, 0.3826], ["Ga", 0.5, 0.0, 0.3826], ["Ga", 0.6667, 0.3333, 0.3826], ["Ga", 0.8333, 0.6667, 0.3826], ["Ga", 0.8333, 0.1667, 0.3826], ["N", 0.1667, 0.6667, 0.3687], ["N", 0.3333, 1.0, 0.3687], ["N", 0.1667, 0.1667, 0.3687], ["N", 0.3333, 0.5, 0.3687], ["N", 0.5, 0.8333, 0.3687], ["N", 0.5, 0.3333, 0.3687], ["N", 0.6667, 0.6667, 0.3687], ["N", 0.8333, 1.0, 0.3687], ["N", 0.6667, 0.1667, 0.3687], ["N", 0.8333, 0.5, 0.3687], ["N", 0.0, 0.8333, 0.3687], ["N", 1.0, 0.3333, 0.3687], ["H", 0.3333, 1.0, 0.3467], ["H", 0.1667, 0.1667, 0.3467], ["H", 0.3333, 0.5, 0.3467], ["H", 0.5, 0.8333, 0.3467], ["H", 0.6667, 0.6667, 0.3467], ["H", 0.6667, 0.1667, 0.3467], ["H", 0.8333, 0.5, 0.3467], ["H", 0.0, 0.8333, 0.3467], ["H", 1.0, 0.3333, 0.3467], ["Ga", 0.9976, 0.4972, 0.9999], ["Ga", 0.1636, 0.836, 0.9993], ["Ga", 0.9965, 0.002, 0.0006], ["Ga", 0.1666, 0.3391, 1.0], ["Ga", 0.3368, 0.6691, 0.0005], ["Ga", 0.3322, 0.17, 0.0006], ["Ga", 0.5002, 0.5014, 1.0], ["Ga", 0.6661, 0.8354, 0.9998], ["Ga", 0.4992, 0.9999, 0.0001], ["Ga", 0.6621, 0.3336, 0.9995], ["Ga", 0.8331, 0.671, 0.9995], ["Ga", 0.8304, 0.1661, 0.0028], ["N", 0.1661, 0.6681, 0.0122], ["N", 0.3316, 0.0016, 0.0131], ["N", 0.1642, 0.1695, 0.0135], ["N", 0.334, 0.5015, 0.0142], ["N", 0.5011, 0.8351, 0.0148], ["N", 0.4981, 0.3354, 0.0147], ["N", 0.666, 0.6683, 0.0136], ["N", 0.831, 0.9988, 0.0151], ["N", 0.6636, 0.1688, 0.014], ["N", 0.8318, 0.5019, 0.0125], ["N", 0.9984, 0.8359, 0.0143], ["N", 0.999, 0.333, 0.0148], ["Ga", 0.1668, 0.6671, 0.0555], ["Ga", 0.3331, 0.0002, 0.0558], ["Ga", 0.1662, 0.1672, 0.056], ["Ga", 0.3337, 0.5, 0.0562], ["Ga", 0.5007, 0.8336, 0.0564], ["Ga", 0.4998, 0.3339, 0.0563], ["Ga", 0.6666, 0.667, 0.0559], ["Ga", 0.8329, 0.9991, 0.0567], ["Ga", 0.6656, 0.1669, 0.0562], ["Ga", 0.8329, 0.5003, 0.0555], ["Ga", 0.9996, 0.8336, 0.0562], ["Ga", 0.0005, 0.3334, 0.0566], ["N", 0.0, 0.5, 0.0701], ["N", 0.1667, 0.8333, 0.0701], ["N", 0.0, 0.0, 0.0701], ["N", 0.1667, 0.3333, 0.0701], ["N", 0.3333, 0.6667, 0.0701], ["N", 0.3333, 0.1667, 0.0701], ["N", 0.5, 0.5, 0.0701], ["N", 0.6667, 0.8333, 0.0701], ["N", 0.5, 0.0, 0.0701], ["N", 0.6667, 0.3333, 0.0701], ["N", 0.8333, 0.6667, 0.0701], ["N", 0.8333, 0.1667, 0.0701], ["Ga", 0.0, 0.5, 0.1125], ["Ga", 0.1667, 0.8333, 0.1125], ["Ga", 0.0, 0.0, 0.1125], ["Ga", 0.1667, 0.3333, 0.1125], ["Ga", 0.3333, 0.6667, 0.1125], ["Ga", 0.3333, 0.1667, 0.1125], ["Ga", 0.5, 0.5, 0.1125], ["Ga", 0.6667, 0.8333, 0.1125], ["Ga", 0.5, 0.0, 0.1125], ["Ga", 0.6667, 0.3333, 0.1125], ["Ga", 0.8333, 0.6667, 0.1125], ["Ga", 0.8333, 0.1667, 0.1125], ["N", 0.1667, 0.6667, 0.1263], ["N", 0.3333, 1.0, 0.1263], ["N", 0.1667, 0.1667, 0.1263], ["N", 0.3333, 0.5, 0.1263], ["N", 0.5, 0.8333, 0.1263], ["N", 0.5, 0.3333, 0.1263], ["N", 0.6667, 0.6667, 0.1263], ["N", 0.8333, 1.0, 0.1263], ["N", 0.6667, 0.1667, 0.1263], ["N", 0.8333, 0.5, 0.1263], ["N", 0.0, 0.8333, 0.1263], ["N", 1.0, 0.3333, 0.1263], ["Ga", 0.1667, 0.6667, 0.1687], ["Ga", 0.3333, 1.0, 0.1687], ["Ga", 0.1667, 0.1667, 0.1687], ["Ga", 0.3333, 0.5, 0.1687], ["Ga", 0.5, 0.8333, 0.1687], ["Ga", 0.5, 0.3333, 0.1687], ["Ga", 0.6667, 0.6667, 0.1687], ["Ga", 0.8333, 1.0, 0.1687], ["Ga", 0.6667, 0.1667, 0.1687], ["Ga", 0.8333, 0.5, 0.1687], ["Ga", 0.0, 0.8333, 0.1687], ["Ga", 1.0, 0.3333, 0.1687], ["N", 0.0, 0.5, 0.1826], ["N", 0.1667, 0.8333, 0.1826], ["N", 0.0, 0.0, 0.1826], ["N", 0.1667, 0.3333, 0.1826], ["N", 0.3333, 0.6667, 0.1826], ["N", 0.3333, 0.1667, 0.1826], ["N", 0.5, 0.5, 0.1826], ["N", 0.6667, 0.8333, 0.1826], ["N", 0.5, 0.0, 0.1826], ["N", 0.6667, 0.3333, 0.1826], ["N", 0.8333, 0.6667, 0.1826], ["N", 0.8333, 0.1667, 0.1826], ["Ga", 0.0, 0.5, 0.225], ["Ga", 0.1667, 0.8333, 0.225], ["Ga", 0.0, 0.0, 0.225], ["Ga", 0.1667, 0.3333, 0.225], ["Ga", 0.3333, 0.6667, 0.225], ["Ga", 0.3333, 0.1667, 0.225], ["Ga", 0.5, 0.5, 0.225], ["Ga", 0.6667, 0.8333, 0.225], ["Ga", 0.5, 0.0, 0.225], ["Ga", 0.6667, 0.3333, 0.225], ["Ga", 0.8333, 0.6667, 0.225], ["Ga", 0.8333, 0.1667, 0.225], ["N", 0.1667, 0.6667, 0.2388], ["N", 0.3333, 1.0, 0.2388], ["N", 0.1667, 0.1667, 0.2388], ["N", 0.3333, 0.5, 0.2388], ["N", 0.5, 0.8333, 0.2388], ["N", 0.5, 0.3333, 0.2388], ["N", 0.6667, 0.6667, 0.2388], ["N", 0.8333, 1.0, 0.2388], ["N", 0.6667, 0.1667, 0.2388], ["N", 0.8333, 0.5, 0.2388], ["N", 0.0, 0.8333, 0.2388], ["N", 1.0, 0.3333, 0.2388], ["H", 0.3333, 1.0, 0.2609], ["H", 0.1667, 0.1667, 0.2609], ["H", 0.3333, 0.5, 0.2609], ["H", 0.5, 0.8333, 0.2609], ["H", 0.6667, 0.6667, 0.2609], ["H", 0.6667, 0.1667, 0.2609], ["H", 0.8333, 0.5, 0.2609], ["H", 0.0, 0.8333, 0.2609], ["H", 1.0, 0.3333, 0.2609], ["O", 0.3431, 0.3559, 0.9182], ["Ti", 0.4842, 0.3131, 0.9383], ["O", 0.595, 0.9584, 0.6977], ["O", 0.2916, 0.8063, 0.6856], ["O", 0.3519, 0.2095, 0.6877], ["O", 0.9553, 0.4757, 0.7729], ["O", 0.1615, 0.6041, 0.7158], ["O", 0.8118, 0.1325, 0.9639], ["O", 0.1972, 0.4357, 0.7524], ["O", 0.1731, 0.6305, 0.8596], ["O", 0.9736, 0.7016, 0.6923], ["O", 0.7275, 0.2757, 0.8979], ["Ti", 0.753, 0.0363, 0.778], ["Ti", 0.0327, 0.3965, 0.9303], ["Ti", 0.5375, 0.8795, 0.7351], ["O", 0.4613, 0.1714, 0.9115], ["O", 0.0549, 0.005, 0.7446], ["O", 0.837, 0.7041, 0.9596], ["Sc", 0.1751, 0.6949, 0.8987], ["Ti", 0.4005, 0.2307, 0.7909], ["O", 0.2079, 0.5286, 0.9168], ["Ti", 0.3618, 0.5192, 0.9345], ["O", 0.517, 0.6669, 0.9176], ["Ti", 0.5656, 0.9363, 0.84], ["O", 0.6172, 0.3184, 0.9608], ["O", 0.3759, 0.8289, 0.9104], ["Ti", 0.8768, 0.5775, 0.7621], ["Ti", 0.2721, 0.5827, 0.8388], ["Sc", 0.3523, 0.0144, 0.672], ["O", 0.2323, 0.4719, 0.6858], ["Ti", 0.8429, 0.5156, 0.6757], ["O", 0.8105, 0.9087, 0.8006], ["Ti", 0.0549, 0.3858, 0.7781], ["O", 0.6635, 0.4841, 0.6904], ["O", 0.6057, 0.6119, 0.8221], ["O", 0.5266, 0.0574, 0.8636], ["O", 0.2804, 0.4397, 0.8577], ["O", 0.9821, 0.2036, 0.9205], ["O", 0.9713, 0.5, 0.9055], ["Ti", 0.6826, 0.7008, 0.7884], ["O", 0.822, 0.8416, 0.9169], ["O", 0.429, 0.1668, 0.6401], ["O", 0.2828, 0.2812, 0.8066], ["O", 0.0309, 0.7697, 0.9033], ["Sc", 0.733, 0.1743, 0.7059], ["O", 0.2208, 0.1351, 0.8615], ["O", 0.4755, 0.9538, 0.6466], ["O", 0.6273, 0.8157, 0.6476], ["O", 0.7077, 0.3792, 0.6459], ["O", 0.1793, 0.3636, 0.9597], ["Ti", 0.9889, 0.8328, 0.6619], ["Ti", 0.8746, 0.9765, 0.8373], ["O", 0.1098, 0.0195, 0.913], ["Ti", 0.1969, 0.2677, 0.8412], ["O", 0.3501, 0.1942, 0.7528], ["O", 0.1502, 0.2725, 0.6478], ["Ti", 0.8231, 0.0287, 0.9372], ["Ti", 0.7963, 0.4645, 0.8937], ["O", 0.9901, 0.0125, 0.9599], ["O", 0.006, 0.1618, 0.8384], ["O", 0.1538, 0.462, 0.8108], ["Ti", 0.5789, 0.1072, 0.9024], ["Ti", 0.6221, 0.5342, 0.7296], ["O", 0.6348, 0.8415, 0.7626], ["Ti", 0.2923, 0.3385, 0.6754], ["O", 0.5093, 0.5038, 0.9594], ["Ti", 0.1842, 0.6101, 0.6742], ["O", 0.6687, 0.0753, 0.7466], ["Ti", 0.4912, 0.8367, 0.9383], ["Ti", 0.5008, 0.8275, 0.6686], ["O", 0.5576, 0.1754, 0.6887], ["Ti", 0.5438, 0.3103, 0.6695], ["Ti", 0.2088, 0.7845, 0.7245], ["O", 0.8606, 0.1556, 0.6487], ["O", 0.6459, 0.0371, 0.8074], ["O", 0.924, 0.1979, 0.7785], ["O", 0.0424, 0.7377, 0.7469], ["O", 0.0271, 0.5414, 0.6503], ["O", 0.3274, 0.1974, 0.961], ["O", 0.252, 0.927, 0.8681], ["O", 0.7868, 0.7103, 0.7353], ["O", 0.5814, 0.3592, 0.7991], ["O", 0.1273, 0.8426, 0.9603], ["Ti", 0.3146, 0.5296, 0.7223], ["O", 0.4856, 0.9641, 0.9613], ["O", 0.8539, 0.6755, 0.6446], ["Ti", 0.9673, 0.8415, 0.725], ["O", 0.8797, 0.1263, 0.7036], ["O", 0.9764, 0.982, 0.6437], ["O", 0.3734, 0.6699, 0.9614], ["O", 0.4187, 0.4477, 0.7134], ["O", 0.9843, 0.4538, 0.9614], ["O", 0.457, 0.7103, 0.7122], ["Ti", 0.3807, 0.1135, 0.8536], ["Ti", 0.6887, 0.6828, 0.9324], ["O", 0.446, 0.4215, 0.649], ["O", 0.6603, 0.9996, 0.9167], ["O", 0.7095, 0.4493, 0.745], ["O", 0.1401, 0.2046, 0.7007], ["O", 0.2027, 0.9532, 0.7094], ["O", 0.713, 0.9387, 0.8565], ["O", 0.1656, 0.8873, 0.6457], ["O", 0.7787, 0.4957, 0.8558], ["O", 0.9404, 0.9186, 0.6922], ["O", 0.9547, 0.8865, 0.8528], ["Sc", 0.1617, 0.1936, 0.936], ["O", 0.6872, 0.5221, 0.914], ["Ti", 0.0989, 0.932, 0.8784], ["Ti", 0.002, 0.8517, 0.9378], ["Ti", 0.6249, 0.4572, 0.833], ["O", 0.364, 0.8525, 0.7462], ["O", 0.8501, 0.3915, 0.6971], ["O", 0.3323, 0.6653, 0.6477], ["O", 0.4338, 0.7592, 0.8319], ["Ti", 0.9691, 0.117, 0.6731], ["O", 0.5531, 0.5703, 0.7631], ["Ti", 0.2176, 0.1213, 0.7242], ["O", 0.6738, 0.8418, 0.9592], ["O", 0.3716, 0.0851, 0.8154], ["O", 0.4921, 0.3134, 0.8537], ["O", 0.8165, 0.6447, 0.7909]]}, "definitions": "The barrier for holes is the channel's valence edge less the insulator's, and that for electrons is the insulator's conduction edge less the channel's. By our own rule, the glass's valence edge passes over one filled level for every 20 anions, which in oxides usually puts it 0.2 to 0.7 eV under the highest, and with nitrogen can put it further. Its conduction edge passes over up to as many empty levels that are spread over fewer than ten atoms.", "run_times": ["r²SCAN and HSE06 on the channel's crystal (4 atoms): 11 s on 16 vCPUs (Intel Xeon).", "melt, quench and vibrations of the glass with PET-MAD, 6 runs (106 atoms): 1,578 to 1,669 s each on 4 vCPUs (AMD EPYC).", "r²SCAN relaxation of the glass in the DFT code, 6 runs (106 atoms): 140 to 824 s each on 16 vCPUs (AMD EPYC, Intel Xeon).", "levels of the glass in the DFT code, once with HSE06 and twice with dielectric-dependent PBE0, 6 runs (106 atoms): 296 to 1,146 s each on 16 vCPUs (AMD EPYC, Intel Xeon).", "melt and quench of the insulator on the channel with PET-MAD, 10 runs (289 atoms): 731 to 1,846 s each on 16 vCPUs (AMD EPYC, Intel Xeon).", "r²SCAN relaxation of the stack in the DFT code, 10 runs (379 atoms): 341 to 1,014 s each on 16 vCPUs (AMD EPYC, Intel Xeon)."]}